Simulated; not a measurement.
{"formula": "Hf6CrAl2", "space_group": "P-62m", "property": "Bader charges", "method": {"name": "r²SCAN, with Bader's analysis of the density", "program": "our DFT code", "known_error": "In our tests on over 100 crystals, our DFT code's and VASP's mean charges of an element differed by 0.01 e in the median, and by about 0.3 e at most, in perchlorates, where our DFT code's match a calculation with all the electrons."}, "notes": ["Sites are numbered by element in the order of the structure's list, and are given only where an element's atoms differ by 0.05 e or more.", "A Bader charge is not an oxidation state: in a salt it's usually smaller, and in an alloy it also counts how the atoms share the space.", "Our own script averages the atoms' charges, and gives any maximum of the density on a bond between two like atoms of a non-metal or metalloid to those atoms.", "Electrons between the atoms, as in an electride, count as an atom's unless the density has a maximum there.", "The values leave out spin–orbit coupling.", "The remaining notes are on the crystal's structure and ground state.", "r²SCAN puts the magnetic metals Cr, Fe and Co too low in energy beside many of their compounds, so one that has been made can seem unstable, most of all where that element is among its competing phases.", "r²SCAN can give a metal moments that are too large, or that the real one lacks, and can choose the wrong order."], "structure": {"cell": {"a": 7.873, "c": 3.356}, "sites": [["Hf", "3f", 0.3892, 0, 0], ["Hf", "3g", 0.7368, 0, 0.5], ["Cr", "1a", 0, 0, 0], ["Al", "2d", "1/3", "2/3", 0.5]], "relaxed_in": "r²SCAN", "starting_structure": "a calculated one from the Alexandria database"}, "values": {"mean_charges_e": {"Hf": 0.73, "Cr": -1.65, "Al": -1.36}, "charges_of_unlike_sites_e": {"Hf1": 0.78, "Hf2": 0.67}, "mean_basin_volumes_Å3": {"Hf": 18.7, "Cr": 21.0, "Al": 23.4}}, "ground_state": {"method": "r²SCAN", "program": "our DFT code", "energy_above_hull_meV_per_atom": 57, "magnetic_order": "antiferromagnetic"}, "run_times": {"this_property": ["Our DFT code, r²SCAN single point with Bader charges (18 atoms, 256 k-points, spin-polarised): 2.4 min on 16 vCPUs (Intel Xeon)."]}}